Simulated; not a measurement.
{"formula": "C4H14O6P2Sn", "space_group": "P2_1/c", "property": "band gap under pressure", "method": {"name": "r²SCAN+rVV10, from cells of slightly less and more volume with the shape and atoms relaxed, at 0 K", "program": "dft", "known_error": "In our tests of r²SCAN on nine mostly stiff crystals without moments, the gap's dE/d ln V was on average 1.0 eV from the measured one and its dE/dP 7 meV per GPa, though a soft crystal's error per GPa can be many times that."}, "notes": ["Its molecules, chains or layers are only weakly bound to one another, so the modulus, and any slope per GPa, is rough.", "The slopes leave out spin–orbit coupling, which can change them.", "The remaining notes are on the crystal's structure and ground state.", "The gap in r²SCAN+rVV10 is typically 20 to 30% too narrow, by our tests."], "caution": "Some of these results are doubtful; see the notes after them.", "values": {"gap_slope_with_pressure_meV_per_GPa": 9.6, "gap_slope_with_log_volume_eV": -0.11, "least_direct_gap_slope_with_log_volume_eV": -0.74, "hydrostatic_bulk_modulus_GPa": 11.7}, "structure": {"cell": {"a": 5.157, "b": 16.126, "c": 7.79, "beta": 127.22}, "sites": [["Sn", "2a", 0, 0, 0], ["H", "4e", 0.1258, 0.209, 0.7978], ["H", "4e", 0.1425, 0.6065, 0.0237], ["H", "4e", 0.2829, 0.1904, 0.3112], ["H", "4e", 0.2486, 0.2243, 0.5151], ["H", "4e", 0.255, 0.6489, 0.6775], ["H", "4e", 0.4393, 0.5708, 0.883], ["H", "4e", 0.4399, 0.0823, 0.7866], ["C", "4e", 0.1389, 0.2266, 0.3439], ["C", "4e", 0.3565, 0.5866, 0.7211], ["P", "4e", 0.2527, 0.6046, 0.2384], ["O", "4e", 0.0454, 0.5416, 0.2479], ["O", "4e", 0.1914, 0.6959, 0.2835], ["O", "4e", 0.3831, 0.0942, 0.1109]], "relaxed_in": "r²SCAN+rVV10", "starting_structure": "a measured one from the Crystallography Open Database"}, "ground_state": {"method": "r²SCAN+rVV10", "program": "dft", "energy_above_hull_meV_per_atom": 133, "band_gap_eV": 6.13, "band_gap_with_spin_orbit_eV": 6.13, "magnetic_order": "none"}, "notes_on_the_results": {"notes": ["With 2% less and more volume (steps of 0.02 in ln V), and the shape and atoms relaxed, the pressure changes by +0.26 and −0.21 GPa, which is a bulk modulus of 11.7 GPa. Each 1% of volume changes a by 0.06%, b by 0.33% and c by 0.61%, and the angles too.", "The r²SCAN+rVV10 gap changes by +3 meV when squeezed and by −2 meV when stretched, so dE/d ln V is −0.11 eV and dE/dP is 9.6 meV per GPa.", "The least direct gap changes by +15 meV when squeezed and by −15 meV when stretched, so its dE/d ln V is −0.74 eV and its dE/dP is 63.1 meV per GPa.", "A slope of under 1 eV in the volume is within the method's error, so even its sign is unsure.", "The remaining notes are on the crystal's structure and ground state.", "Its volume ends 7% smaller than in the measured structure from which it began. The calculation leaves out thermal and zero-point expansion."]}, "run_times": {"this_property": ["r²SCAN+rVV10 relaxation in a fixed cell, 9 runs (54 atoms, 80 k-points): from 15 s (2 steps) to 72 s (10 steps) on 16 vCPUs (AMD EPYC), summing to 6.3 min.", "r²SCAN+rVV10 single point with band energies, 3 runs (54 atoms, 18 k-points, bands at 43 k-points): 14 to 18 s each on 16 vCPUs (AMD EPYC), summing to 50 s.", "Together these used 1.9 vCPU-hours."]}}